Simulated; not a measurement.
{"formula": "BiFeO3", "space_group": "Pm", "property": "band gap", "method": {"name": "HSE06, without phonons or spin–orbit coupling, but for the values that name the coupling", "program": "dft", "known_error": "In our tests on 44 magnetic insulators of 3d metals, HSE06 missed the measured gap, mostly an edge of absorption, by 0.7 eV on average, and was usually too wide."}, "notes": ["Whether the gap is direct is judged in the zone of the magnetic cell, which is twice as large as the crystal's primitive cell and folds its bands.", "Excitations within a partly filled d shell can absorb light far below this gap.", "That is with the moments along c, and is only an estimate, since a magnet's band edges may be other states in the two methods.", "The remaining notes are on the crystal's structure and ground state.", "r²SCAN+U can choose the wrong magnetic order, or give one to a crystal that really has none."], "values": {"band_gap_eV": 3.08, "gap_type": "indirect", "least_direct_gap_eV": 3.5, "band_gap_with_spin_orbit_eV": 2.81, "sizes_of_the_largest_moments_within_atomic_spheres_μB": {"Fe": 3.81, "O": 0.21}}, "measured": ["Measured on BiFeO3 (perovskite, R3c): ordered moment 3.7 μB (for Fe, neutron diffraction).", "Measured on BiFeO3 (rhombohedrally distorted perovskite, R3c): ordered moment 4.11 μB (single crystal, for Fe).", "Measured on BiFeO3 (R3c): ordered moment 3.75 μB (for Fe)."], "structure": {"cell": {"a": 3.835, "b": 3.688, "c": 4.805, "beta": 93.86}, "sites": [["Bi", "1a", 0, 0, 0], ["Fe", "1b", 0.4257, 0.5, 0.5738], ["O", "1a", 0.4217, 0, 0.7187], ["O", "1b", 0.3695, 0.5, 0.1885], ["O", "1b", 0.9283, 0.5, 0.7025]], "relaxed_in": "r²SCAN+U (U = 2.5 eV on Fe)", "starting_structure": "a calculated one from the Alexandria database"}, "ground_state": {"method": "r²SCAN+U", "program": "dft", "energy_above_hull_meV_per_atom": 9, "band_gap_eV": 2.44, "band_gap_with_spin_orbit_eV": 2.16, "magnetic_order": "antiferromagnetic"}, "notes_on_the_results": {"notes": ["The gap with spin–orbit coupling is HSE06's, less the 0.27 eV that the coupling takes from the gap in r²SCAN+U on this structure.", "The remaining notes are on the crystal's structure and ground state.", "Another structure of this formula, a measured one (COD 2102909) in space group R3c, lies 5 meV per atom below the crystal."]}, "run_times": {"this_property": ["HSE06 single point with band energies (10 atoms, 54 k-points, bands at 2 k-points, spin-polarised): 2.0 min on 16 vCPUs (AMD EPYC)."]}}